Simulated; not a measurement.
{"formula": "CsBaMoF6", "space_group": "Imma", "property": "band gap", "method": {"name": "HSE06, without phonons or spin–orbit coupling", "program": "dft", "known_error": "In our one test on a magnet of a 4d or 5d metal HSE06's gap was about 2 eV wider than the measured one, and in 44 magnetic insulators of 3d metals it missed by 0.7 eV on average."}, "notes": ["Excitations within a partly filled d shell can absorb light far below this gap.", "An atomic sphere holds only a third to three quarters of a 4d or 5d ion's spin.", "Coordinates of k are in the reciprocal axes of the conventional cell.", "The remaining notes are on the crystal's structure and ground state.", "The gap in r²SCAN+U may be too narrow, but a U on Mo or W can also open a gap in a crystal that is really a metal.", "r²SCAN+U can choose the wrong magnetic order, or give one to a crystal that really has none."], "caution": "The crystal's structure or ground state is in some doubt; see the notes after the results.", "values": {"band_gap_eV": 3.66, "gap_type": "direct", "valence_top_at": "Γ", "conduction_bottom_at": "Γ", "least_direct_gap_eV": 3.66, "sizes_of_the_largest_moments_within_atomic_spheres_μB": {"Mo": 1.72}}, "structure": {"cell": {"a": 7.827, "b": 8.553, "c": 10.882}, "sites": [["Cs", "4e", 0, 0.25, 0.5958], ["Ba", "4a", 0, 0, 0], ["Mo", "4c", 0.25, 0.25, 0.25], ["F", "4e", 0, 0.25, 0.1787], ["F", "4e", 0, 0.25, 0.8762], ["F", "16j", 0.2132, 0.0815, 0.3808]], "relaxed_in": "r²SCAN+U (U = 2.7 eV on Mo)", "starting_structure": "a calculated one from the Alexandria database"}, "ground_state": {"method": "r²SCAN+U", "program": "dft", "energy_above_hull_meV_per_atom": 28, "band_gap_eV": 3.64, "magnetic_order": "ferromagnetic", "kind_of_order_is_decided_in_this_method": false}, "notes_on_the_results": {"notes": ["Both edges belong to the majority spin.", "The valence bands are as high at the zone-boundary point k = (0, 0, 1), to within 0.01 eV.", "The remaining notes are on the crystal's structure and ground state.", "The magnetic order is undecided, since the lowest states are too close to rank with confidence.", "The gap depends on the order: in r²SCAN+U and on the same k-points, another state, with opposed spins and no net moment, has a gap that is 0.11 eV wider."]}, "run_times": {"this_property": ["HSE06 single point with band energies (18 atoms, 16 k-points, bands at 3 k-points, spin-polarised): 52 s on 16 vCPUs (Intel Xeon).", "PBEsol+U single point (18 atoms, 2×2×2 k-mesh, spin-polarised): 15 s on 4 vCPUs (Intel Xeon).", "HSE06 single point (18 atoms, 16 k-points, spin-polarised): 33 s on 16 vCPUs (Intel Xeon).", "Together these used 24 vCPU-minutes."]}}